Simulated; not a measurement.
{"formula": "Rb2Y2HfSe6", "space_group": "C2/m", "property": "orbital make-up of the electronic states", "method": {"name": "r²SCAN+rVV10, with Löwdin's projections of the states", "program": "our DFT code", "known_error": "In our tests on 61 crystals, our DFT code and VASP agreed within 0.05 eV on a centre and 1 point on a share nine times in ten, but another choice of orbitals often changes a share by 10 to 60% of itself, and typically moves a centre by 0.1 eV, or by 0.3 for an early metal's d and 0.7 for a metal's p."}, "notes": ["Our DFT code projects the states on free atoms' orbitals, made orthogonal by Löwdin's method, and our own script averages over energy, so counts and shares are approximate.", "A shell's centre is the mean energy of the middle 80% of its filled states, over all its element's atoms, and its marks are the means around their 10% and 90% points. Its count includes its share of the bonds, so a formally empty shell has one too.", "Energies are from the valence-band top, and states are counted down to −17 eV. A shell may have gaps between its marks, so its centre is a mean and needn't be a level. Weight in a distant band can pull a mark far out, and the centre too.", "The shares of the highest filled and the lowest empty state are means over any states that are degenerate with them. Those within 0.3 eV can differ, since a flatter band nearby can outweigh that state.", "The rest of the states lies in shells that aren't named, such as most elements' outer s, or in no orbital, as between the atoms. Most metals' empty p shells aren't projected on, so their neighbours' counts and shares take in part of that weight.", "The d shell of Y is wide enough to take in part of the neighbours' states, so its weight in the filled states can be too high.", "These states are calculated without spin–orbit coupling, which would split Hf 5d, Rb 4p and Se 4p.", "The remaining notes are on the crystal's structure and ground state.", "The gap in r²SCAN+rVV10 is typically 20 to 30% too narrow, by our tests.", "With spin–orbit coupling a gap in r²SCAN+rVV10 is usually too narrow, so it needn't be nearer the real one than the gap without."], "values": {"filled_shells": {"Rb 4p": {"electrons_per_atom": 6.0, "centre_eV": -10.67, "lower_mark_eV": -11.1, "upper_mark_eV": -10.5}, "Y 4d": {"electrons_per_atom": 1.8, "centre_eV": null, "lower_mark_eV": null, "upper_mark_eV": -1.1}, "Hf 5d": {"electrons_per_atom": 2.5, "centre_eV": null, "lower_mark_eV": null, "upper_mark_eV": -1.8}, "Se 4p": {"electrons_per_atom": 4.8, "centre_eV": -1.82, "lower_mark_eV": -3.1, "upper_mark_eV": -0.7}}, "shares_within_0.3_eV_of_the_valence_band_top_percent": {"Se 4p": 94, "Y 4d": 3, "Hf 5d": 1, "the rest": 2}, "shares_within_0.3_eV_of_the_conduction_band_bottom_percent": {"Y 4d": 40, "Hf 5d": 37, "Se 4p": 13, "the rest": 11}, "shares_of_the_highest_filled_state_percent": {"Se 4p": 98, "the rest": 1}, "shares_of_the_lowest_empty_state_percent": {"Y 4d": 41, "Hf 5d": 35, "Se 4p": 12, "the rest": 13}}, "structure": {"cell": {"a": 7.023, "b": 12.097, "c": 8.408, "beta": 106.8}, "sites": [["Rb", "4g", 0, 0.1716, 0], ["Y", "4h", 0, 0.3331, 0.5], ["Hf", "2c", 0, 0, 0.5], ["Se", "4i", 0.2492, 0, 0.3086], ["Se", "8j", 0.2256, 0.1571, 0.6928]], "relaxed_in": "r²SCAN+rVV10", "starting_structure": "a calculated one from the Alexandria database"}, "ground_state": {"method": "r²SCAN+rVV10", "program": "our DFT code", "energy_above_hull_meV_per_atom": 3, "magnetic_order": "none"}, "notes_on_the_results": {"notes": ["Part of Y 4d lies far down, among the s bands, which pull its lower mark down to −11.1 eV, and can pull its centre too, which comes out at −2.88 eV, so neither is given as a value.", "Part of Hf 5d lies far down, among the s bands, which pull its lower mark down to −9.8 eV, and can pull its centre too, which comes out at −2.94 eV, so neither is given as a value.", "The highest energy at which Rb 4p holds most of the states is −10.41 eV, and the next band begins 6.50 eV above that."]}, "run_times": {"this_property": ["Our DFT code, r²SCAN+rVV10 single point with density of states (11 atoms, 75 k-points, 700-point k-mesh for the density of states): 59 s on 16 vCPUs (Intel Xeon)."]}}